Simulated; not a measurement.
{"formula": "RbBi(SCN)4", "space_group": "P2_12_12", "property": "spin–orbit splittings at the band edges", "method": {"name": "r²SCAN with spin–orbit coupling", "program": "dft", "known_error": "In our tests on 11 semiconductors with no atom heavier than tellurium, r²SCAN's split-off energies were typically 5% under the measured ones (in Carrier and Wei, arXiv:cond-mat/0403409), while its gaps are usually too narrow, and its spin splittings have had only one test against measurement (Sakano et al., arXiv:1205.3005)."}, "notes": ["The bands, and so the gap, were made self-consistent with spin–orbit coupling, with no atom moved.", "Coordinates of k are in the reciprocal axes of the conventional cell.", "The remaining notes are on the crystal's structure and ground state.", "Without spin–orbit coupling, the gap in r²SCAN of a compound of Pb, Bi or Po can be far wider than the real one, as it is in PbTe and Bi₂Te₃.", "With spin–orbit coupling a gap in r²SCAN is usually too narrow, so it needn't be nearer the real one than the gap without."], "caution": "The crystal's structure or ground state is in some doubt; see the notes after the results.", "values": {"r²SCAN_gap_without_the_coupling_eV": 3.01, "r²SCAN_gap_with_the_coupling_eV": 2.27, "valence_top_at": "near k = (0.17, 0.42, 0)", "conduction_bottom_at": "near k = (0, 0.25, 0.5)", "valence_spin_splitting_meV": 17, "valence_spin_splitting_coefficient_α_eV_Å": 0.12, "conduction_spin_splitting_meV": 190, "conduction_spin_splitting_coefficient_α_eV_Å": 0.77}, "structure": {"cell": {"a": 7.886, "b": 11.153, "c": 6.583}, "sites": [["Rb", "2a", 0, 0, 0.1547], ["Bi", "2b", 0, 0.5, 0.5347], ["C", "4c", 0.0427, 0.3657, 0.9444], ["C", "4c", 0.196, 0.7562, 0.614], ["N", "4c", 0.1263, 0.4001, 0.8056], ["N", "4c", 0.2161, 0.6516, 0.598], ["S", "4c", 0.0744, 0.6796, 0.1275], ["S", "4c", 0.1645, 0.8987, 0.6387]], "relaxed_in": "r²SCAN", "starting_structure": "a measured one from the Crystallography Open Database"}, "ground_state": {"method": "r²SCAN", "program": "dft", "energy_above_hull_meV_per_atom": 250, "magnetic_order": "none"}, "notes_on_the_results": {"notes": ["Without the coupling, neither edge is a threefold level that lies clear of the other bands, so no split-off energy is given.", "Spins at the valence edge: the band's two branches lie 17 meV apart. The edge lies 0.141 Å⁻¹ from the zone-boundary point k = (0, 0.5, 0), where time reversal makes them meet, and 2.0 meV higher than the band there. Near that point they part by 2αk, with a linear coefficient α of 0.12 eV Å along [0 1 0] and next to nothing across it. The edge was found in a direction in which α is under 0.05 eV Å. The spins keep mostly to one axis, along [0 1 0]. Their component along it makes up 100% of their squared length, with each direction of k weighted by its splitting squared. Rashba's pattern makes up 0% of the spins' squared length, with the same weights.", "Spins at the conduction edge: the band's two branches lie 195 meV apart. The edge lies 0.141 Å⁻¹ from the zone-boundary point k = (0, 0, 0.5), where time reversal makes them meet, and 58 meV lower than the band there. Near that point they part by 2αk, with a linear coefficient α of 0.77 eV Å along [0 1 0], 0.50 along [1 0 0], and 0.23 at right angles to both. The spins point towards the point or away from it, in a radial pattern. Their component along any one axis makes up at most 78% of their squared length, with each direction of k weighted by its splitting squared. But the spin–orbit field that splits the branches keeps less to one axis than the spins do, since they follow it more fully along some axes than along others. The field's share, which is the largest α² over the sum of α² along α's three principal axes, is 66%, and counts as the overall share. Rashba's pattern makes up 0% of the spins' squared length, with the same weights.", "The remaining notes are on the crystal's structure and ground state.", "The crystal's relaxation moved far from the starting structure."]}, "run_times": {"this_property": ["r²SCAN+SOC single point with band energies (28 atoms, 18 k-points, with a search for the band edges over many further k-points): 2.9 min on 16 vCPUs (AMD EPYC)."]}}